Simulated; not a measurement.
{"formula": "Tl3PS4", "space_group": "Pnma", "property": "band gap", "method": {"name": "HSE06, without phonons or spin–orbit coupling, but for the values that name the coupling", "program": "dft", "known_error": "In our tests on 56 compounds of Tl, Pb or Bi, HSE06 without spin–orbit coupling missed the measured gap by 0.5 eV on average, and was usually too wide."}, "notes": ["HSE06's band edges were sought on its k-mesh, at points where the ground state's bands lie at or near their edges, and where its own levels pointed to a narrower gap. So a place that symmetry doesn't fix is usually taken from those bands, and is only rough.", "The change that spin–orbit coupling makes to the gap is from HSE06 made self-consistent with it.", "HSE06's band edges weren't searched for again with the coupling, so its gap with that may really be narrower.", "In our tests on 16 gaps under 4 eV, HSE06 with the coupling was 0.2 eV narrower than measured on average, and it can be 1 eV narrower in an ionic crystal.", "Coordinates of k are in the reciprocal axes of the conventional cell."], "caution": "The crystal's structure or ground state is in some doubt; see the notes after the results.", "values": {"band_gap_eV": 2.63, "gap_type": "direct", "valence_top_at": "near k = (0, 0, 0.17)", "conduction_bottom_at": "near k = (0, 0, 0.17)", "least_direct_gap_eV": 2.63, "band_gap_with_spin_orbit_eV": 2.42, "gap_type_with_spin_orbit": "indirect, but nearly direct", "least_direct_gap_with_spin_orbit_eV": 2.45}, "measured": ["Measured: band gap 2.2 eV (from P K emission and absorption edges, error 0.3 eV, X-ray emission and absorption).", "Measured: band gap 2.0 eV (from S K emission and absorption edges, error 0.2 eV, X-ray emission and absorption)."], "structure": {"cell": {"a": 8.758, "b": 10.754, "c": 8.992}, "sites": [["Tl", "4c", 0.1172, 0.25, 0.1114], ["Tl", "8d", 0.0571, 0.5474, 0.3029], ["P", "4c", 0.2222, 0.25, 0.5284], ["S", "4c", 0.0068, 0.25, 0.4396], ["S", "4c", 0.2003, 0.25, 0.7576], ["S", "8d", 0.161, 0.5939, 0.9659]], "relaxed_in": "r²SCAN+rVV10", "starting_structure": "a measured one from the Crystallography Open Database"}, "ground_state": {"method": "r²SCAN+rVV10", "program": "dft", "energy_above_hull_meV_per_atom": 0, "band_gap_eV": 2.2, "band_gap_with_spin_orbit_eV": 2.03, "magnetic_order": "none"}, "notes_on_the_results": {"notes": ["The valence bands are as high at Γ, to within 0.01 eV.", "The remaining notes are on the crystal's structure and ground state.", "The ground state's band edges weren't searched for again with spin–orbit coupling, so its gap with that may be too wide."]}, "run_times": {"this_property": ["HSE06 single point with band energies (32 atoms, 8 k-points, bands at 7 k-points): 40 s on 32 vCPUs (AMD EPYC).", "HSE06 single point with band energies (32 atoms, 4 k-points, bands at 2 k-points): 17 s on 32 vCPUs (AMD EPYC).", "HSE06+SOC single point with band energies (32 atoms, 4 k-points, bands at 2 k-points): 89 s on 32 vCPUs (AMD EPYC).", "Together these used 78 vCPU-minutes."]}}